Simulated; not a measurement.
{"formula": "Sb2S3", "space_group": "Pnma", "property": "the elastic constants, and the bulk, shear and Young's moduli, in HSE06+D3", "method": {"name": "small strains in HSE06, starting from the crystal as relaxed in HSE06+D3", "program": "dft", "run_in": "HSE06+D3", "as_run": ["The DFT code strained the relaxed crystal in HSE06+D3. Its stresses are corrected for a coarse k-mesh by runs of r²SCAN+rVV10."], "by_quantity": ["bulk modulus: HSE06+D3, Hill's mean"], "in_general": "The crystal is relaxed in HSE06, with D3 dispersion if its ground state is in HSE06+D3 or has layers, chains or molecules, and strained slightly along each independent direction, in its magnetic order. Each cell's atoms are relaxed on a coarse k-mesh, and r²SCAN's change of stress on a fine one corrects for that, except in magnetic, correlated or nearly gapless insulators. The moduli are Hill's means at 0 K. The DFT code relaxes the crystal and each strained cell's atoms, and gives the stresses. Our own scripts combine them and fit the constants."}, "notes": ["The DFT code strained the relaxed crystal in HSE06+D3. Its stresses are corrected for a coarse k-mesh by runs of r²SCAN+rVV10."], "values": {"bulk_modulus_in_HSE06+D3_in_GPa": 36, "shear_modulus_in_HSE06+D3_in_GPa": 23, "Young's_modulus_in_HSE06+D3_in_GPa": 56}, "structure": {"cell": {"a": 11.036, "b": 3.795, "c": 10.968}, "sites": [["Sb", "4c", 0.0241, 0.25, 0.1744], ["Sb", "4c", 0.3466, 0.25, 0.9655], ["S", "4c", 0.0507, 0.25, 0.6238], ["S", "4c", 0.2095, 0.25, 0.3074], ["S", "4c", 0.3756, 0.25, 0.5609]], "relaxed_in": "HSE06+D3", "starting_structure": "a measured one from the Crystallography Open Database"}, "notes_on_the_results": {"notes": ["Elastic constants in GPa (atoms relaxed under strains of about 1%, x along a and y in the plane of a and b): C₁₁ = 48.9, C₁₂ = 18.5, C₁₃ = 14.8, C₂₂ = 110, C₂₃ = 31.3, C₃₃ = 62.9, C₄₄ = 40.2, C₅₅ = 17.6, C₆₆ = 13.7.", "A polycrystal, by Hill's mean: bulk modulus 36.2 GPa, shear modulus 22.8 GPa, Young's modulus 56.5 GPa, Poisson's ratio 0.24.", "Held at the hybrid's lattice and not its own, and with its atoms relaxed, r²SCAN+rVV10 gives a bulk modulus of 45.9 GPa and a shear modulus of 23.4 GPa."]}, "run_times": {"this_calculation": ["r²SCAN+rVV10 relaxation in a fixed cell for the elastic constants, 7 runs (20 atoms, 40 k-points): from 59 s to 2.7 min (both of those: 7 steps) on 16 vCPUs (Intel Xeon), summing to 13 min.", "HSE06+D3 relaxation in a fixed cell for the elastic constants, 6 runs (20 atoms, 12 k-points): from 6.5 min (5 steps) to 19 min (6 steps) on 16 vCPUs (Intel Xeon), summing to 58 min.", "r²SCAN+rVV10 single point for the elastic constants, 6 runs (20 atoms, 12 k-points): 16 to 19 s each on 4 vCPUs (Intel Xeon), summing to 1.7 min.", "r²SCAN+rVV10 single point for the elastic constants, 6 runs (20 atoms, 40 k-points): 8 to 21 s each on 16 vCPUs (Intel Xeon), summing to 84 s.", "Together these used 19 vCPU-hours."]}}